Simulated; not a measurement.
{"formula": "NbC2H6SeCl5", "space_group": "Cmc2_1", "property": "band gap", "method": {"name": "HSE06, without phonons or spin–orbit coupling, but for the values that name the coupling", "program": "dft", "known_error": ""}, "notes": ["Coordinates of k are in the reciprocal axes of the conventional cell."], "structure": {"cell": {"a": 7.983, "b": 11.837, "c": 10.752}, "sites": [["Nb", "4a", 0, 0.2058, 0], ["C", "8b", 0.1804, 0.4459, 0.1946], ["H", "8b", 0.1637, 0.3787, 0.2625], ["H", "8b", 0.1724, 0.4709, 0.7372], ["H", "8b", 0.2019, 0.0638, 0.645], ["Se", "4a", 0, 0.4361, 0.0731], ["Cl", "4a", 0, 0.017, 0.9468], ["Cl", "4a", 0, 0.1744, 0.2142], ["Cl", "4a", 0, 0.2773, 0.7966], ["Cl", "8b", 0.211, 0.2678, 0.5038]], "relaxed_in": "r²SCAN+rVV10", "starting_structure": "a measured one from the Crystallography Open Database"}, "values": {"band_gap_eV": 2.59, "gap_type": "indirect, but nearly direct", "valence_top_at": "Γ", "conduction_bottom_at": "zone-boundary point k = (0, 1, 0)", "least_direct_gap_eV": 2.6, "least_direct_gap_at": "Γ", "band_gap_with_spin_orbit_eV": 2.57}, "ground_state": {"method": "r²SCAN+rVV10", "program": "dft", "energy_above_hull_meV_per_atom": 20, "band_gap_eV": 1.88, "magnetic_order": "none"}, "notes_on_the_results": {"notes": ["The gap with spin–orbit coupling is HSE06's, less the 0.02 eV that the coupling takes from the gap in r²SCAN on this structure."]}, "run_times": {"this_property": ["HSE06 single point with band energies (30 atoms, 24 k-points, bands at 2 k-points): 37 s on 32 vCPUs (AMD EPYC).", "r²SCAN single point (30 atoms, 24 k-points): 26 s on 4 vCPUs (AMD EPYC).", "r²SCAN single point (30 atoms, 96 k-points): 9 s on 16 vCPUs (AMD EPYC).", "r²SCAN single point with band energies (30 atoms, 24 k-points, bands at 42 k-points): 12 s on 16 vCPUs (AMD EPYC).", "r²SCAN single point with band energies (30 atoms, 24 k-points, bands at 8 k-points): 23 s on 4 vCPUs (AMD EPYC).", "r²SCAN+SOC single point with band energies (30 atoms, 24 k-points, with a search for the band edges over many further k-points): 56 s on 16 vCPUs (AMD EPYC).", "Together these used 44 vCPU-minutes.", "Of these, the runs added for a study of the band edges with spin–orbit coupling (methods run: r²SCAN, r²SCAN+SOC) used 24 vCPU-minutes.", "A calculation may also rest on runs that weren't added for it."]}}